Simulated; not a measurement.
{"formula": "CuS6Br2", "space_group": "P-1", "property": "magnetic ground state among collinear orders", "method": {"name": "r²SCAN+rVV10", "program": "dft", "known_error": "On insulators without a U in our tests, it told rightly whether a magnet has a net moment or is an antiferromagnet in 124 of 135, missed measured ordered moments by 0.4 μB on average, and gave an order to 9 of 22 that really have none. Its competing phases and elements may have used any of our builds. Put on one zero, their energies agreed within 0.13 meV per atom in nine of ten, but about one magnetic run in fifty ended in another state."}, "notes": ["The moments are spins alone, and a site's is that within a sphere whose radius is about 0.4 of its atom's shortest bond.", "A label such as S3 counts that element's sites, in the structure's order.", "r²SCAN binds monovalent Cu in halides too weakly against divalent Cu and the metal, by 0.3 to 0.5 eV for each Cu atom in our tests against measurement. So it makes the real CuCl, CuBr and CuI unstable, and halides with less Cu too stable.", "Without a U, the gap in r²SCAN+rVV10 of a compound with moments on an open d shell can be several times too narrow."], "caution": "Some of these results are doubtful; see the notes after them.", "values": {"magnetic_order": "antiferromagnetic", "kind_of_order_is_decided_in_this_method": true, "net_moment_μB_per_formula_unit": 0.0, "site_moments_μB": {"Cu": [0.44, -0.44], "S3": [0.07, -0.07], "Br": [0.09, -0.09]}, "list_of_orders": [{"order": "the ground state's order (spins opposed in none of the Cu–Cu pairs at 4.01 Å, all at 7.36 Å and none at 7.63 Å)", "energy_meV_per_magnetic_atom": -5.8}, {"order": "spins opposed in all of the Cu–Cu pairs at 4.01 Å, none at 7.36 Å and all at 7.63 Å", "energy_meV_per_magnetic_atom": -4.8}, {"order": "spins opposed in all of the Cu–Cu pairs at 4.01 Å, all at 7.36 Å and all at 7.63 Å", "energy_meV_per_magnetic_atom": -3.1}, {"order": "spins opposed in all of the Cu–Cu pairs at 4.01 Å, none at 7.36 Å and none at 7.63 Å", "energy_meV_per_magnetic_atom": -2.9}, {"order": "parallel spins", "energy_meV_per_magnetic_atom": 0}]}, "structure": {"cell": {"a": 4.007, "b": 7.354, "c": 7.632, "alpha": 65.2, "beta": 87.94, "gamma": 84.71}, "sites": [["Cu", "1a", 0, 0, 0], ["S", "2i", 0.0812, 0.5147, 0.7431], ["S", "2i", 0.14, 0.2434, 0.4873], ["S", "2i", 0.1319, 0.721, 0.2872], ["Br", "2i", 0.44, 0.8467, 0.8657]], "relaxed_in": "r²SCAN+rVV10", "starting_structure": "a calculated one from the Alexandria database"}, "ground_state": {"method": "r²SCAN+rVV10", "program": "dft", "energy_above_hull_meV_per_atom": 31}, "notes_on_the_results": {"notes": ["By their coarse meshes of k-points, the list's energies can be several meV off.", "Spins are parallel out to 4.01 Å, and opposed in all of the Cu–Cu pairs at 7.35 Å and in none at 7.63 Å. The spins form alternating (010) layers, 6.7 Å apart.", "This is the lowest state found from 13 collinear starts. The list's distances and energies, per Cu, are from rougher runs with fewer k-points, on the structure relaxed from parallel spins. With the two compared states relaxed and with the full k-points, this state lies 5.9 meV per Cu below parallel spins. The list leaves out further states, from −2.6 up."]}}